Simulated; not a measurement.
{"formula": "La3MnAlS7", "space_group": "P6_3", "property": "phonon spectrum", "method": {"name": "harmonic phonons by finite displacements in r²SCAN", "program": "The DFT code for the forces and phonopy 4.13 for the interpolation, with our own scripts for the force constants and sums", "known_error": "In our tests of r²SCAN on magnetic insulators, mostly with a U, the highest optical frequency at Γ, without any longitudinal shift, was typically 1% from the measured one and at worst 35% (17 crystals), and the entropy, which lacks the spins' part, up to 22% too low (4)."}, "notes": ["The force constants are from frozen waves at 4 distinct wavevectors, on a superlattice that is at least 12 Å across.", "The LO–TO splitting is from Born charges and ε∞ found by perturbation theory with PBEsol+U, on the crystal as relaxed in PBEsol+U, with a U of 3.9 eV on Mn, so the longitudinal modes and the highest frequency are less sure than the rest.", "The optical frequencies at Γ are without the shift of the longitudinal modes.", "The sums over the modes are given whether or not the crystal survives to each temperature, and leave out anharmonicity, thermal expansion and the spins' part.", "An instability between the calculated wavevectors could be missed, as could a weak one to a uniform strain.", "The Debye temperature is that of a Debye spectrum with the same mean frequency, and can lie far from the usual one, which rests on the sound waves.", "The dispersion's lines are in the reciprocal axes of the conventional cell, and run from Γ up to the wave that doubles the primitive cell. A point with * is interpolated, which is least sure for the lowest branches, and can make a real mode imaginary. At ζ = 0 the longitudinal modes have their shift for that direction.", "The remaining notes are on the crystal's structure and ground state.", "r²SCAN can choose the wrong magnetic order, or give one to a crystal that really has none."], "caution": "The crystal's structure or ground state is in some doubt; see the notes after the results.", "structure": {"cell": {"a": 10.261, "c": 6.064}, "sites": [["La", "6c", 0.1377, 0.3749, 0], ["Mn", "2a", 0, 0, 0.2813], ["Al", "2b", "1/3", "2/3", 0.4198], ["S", "2b", "1/3", "2/3", 0.7851], ["S", "6c", 0.0869, 0.2331, 0.5393], ["S", "6c", 0.1033, 0.5843, 0.2739]], "relaxed_in": "r²SCAN", "starting_structure": "a calculated one from the Materials Project"}, "values": {"has_imaginary_modes": false, "highest_frequency_cm-1": 493, "optical_frequencies_at_gamma_cm-1": [53, 74, 74, 74, 74, 78, 82, 84, 84, 87, 92, 92, 109, 109, 122, 122, 129, 129, 135, 137, 145, 145, 150, 150, 152, 157, 157, 168, 175, 176, 176, 182, 189, 189, 192, 195, 195, 198, 205, 205, 210, 212, 212, 216, 216, 221, 221, 234, 245, 248, 248, 253, 253, 254, 256, 271, 272, 272, 282, 295, 295, 352, 353, 423, 423, 439, 439, 475, 480], "highest_longitudinal_frequency_at_gamma_cm-1": 491, "frequencies_at_zone_boundary_cm-1": {"M": [43, 45, 49, 51, 66, 70, 74, 77, 79, 82, 84, 87, 89, 91, 96, 102, 106, 107, 119, 122, 132, 135, 138, 144, 144, 150, 152, 155, 161, 164, 168, 170, 179, 180, 183, 188, 189, 195, 196, 198, 199, 204, 205, 211, 213, 216, 219, 220, 222, 227, 231, 241, 246, 248, 257, 260, 265, 267, 267, 272, 288, 289, 294, 298, 352, 353, 423, 435, 440, 444, 477, 478], "A": [52, 52, 55, 55, 72, 72, 75, 75, 75, 75, 94, 94, 98, 98, 100, 100, 116, 116, 124, 124, 126, 126, 141, 141, 144, 144, 152, 152, 166, 166, 170, 170, 179, 179, 187, 187, 187, 187, 193, 193, 199, 199, 201, 201, 220, 220, 222, 222, 230, 230, 230, 230, 248, 248, 257, 257, 257, 257, 278, 278, 278, 278, 286, 286, 358, 358, 430, 430, 431, 431, 492, 492], "L": [54, 54, 60, 60, 68, 68, 74, 74, 82, 82, 86, 86, 94, 94, 106, 106, 112, 112, 125, 125, 131, 131, 139, 139, 147, 147, 150, 150, 166, 166, 174, 174, 179, 179, 180, 180, 187, 187, 194, 194, 201, 201, 208, 208, 214, 214, 219, 219, 224, 224, 233, 233, 250, 250, 254, 254, 259, 259, 275, 275, 281, 281, 287, 287, 358, 358, 430, 430, 431, 431, 491, 491]}, "dispersion_cm-1": {"(ζ, 0, 0)": {"ζ = 0": [0, 0, 0, 53, 74, 74, 74, 74, 78, 82, 84, 84, 87, 92, 92, 109, 109, 123, 123, 129, 129, 135, 137, 145, 150, 150, 152, 152, 157, 168, 170, 175, 176, 176, 182, 189, 189, 192, 195, 197, 198, 205, 210, 212, 212, 216, 216, 217, 221, 230, 234, 245, 248, 253, 253, 254, 256, 271, 272, 272, 282, 288, 295, 296, 352, 353, 423, 439, 439, 440, 475, 480], "ζ = 1/4*": [26, 27, 44, 54, 66, 70, 74, 76, 78, 80, 81, 86, 87, 93, 96, 106, 107, 120, 121, 123, 130, 135, 137, 144, 147, 151, 151, 155, 158, 165, 169, 172, 177, 181, 184, 187, 189, 192, 196, 197, 199, 204, 208, 212, 213, 216, 217, 219, 222, 229, 231, 242, 247, 249, 256, 257, 260, 269, 270, 272, 286, 288, 295, 297, 352, 353, 423, 436, 439, 442, 476, 479], "ζ = 1/2": [43, 45, 49, 51, 66, 70, 74, 77, 79, 82, 84, 87, 89, 91, 96, 102, 106, 107, 119, 122, 132, 135, 138, 144, 144, 150, 152, 155, 161, 164, 168, 170, 179, 180, 183, 188, 189, 195, 196, 198, 199, 204, 205, 211, 213, 216, 219, 220, 222, 227, 231, 241, 246, 248, 257, 260, 265, 267, 267, 272, 288, 289, 294, 298, 352, 353, 423, 435, 440, 444, 477, 478]}, "(ζ, ζ, 0)": {"ζ = 0": [0, 0, 0, 53, 74, 74, 74, 74, 78, 82, 84, 84, 87, 92, 92, 109, 109, 123, 123, 129, 129, 135, 137, 145, 150, 150, 152, 152, 157, 168, 170, 175, 176, 176, 182, 189, 189, 192, 195, 197, 198, 205, 210, 212, 212, 216, 216, 217, 221, 230, 234, 245, 248, 253, 253, 254, 256, 271, 272, 272, 282, 288, 295, 296, 352, 353, 423, 439, 439, 440, 475, 480], "ζ = 1/3*": [44, 53, 56, 56, 61, 61, 75, 75, 75, 84, 84, 86, 93, 98, 98, 100, 108, 108, 116, 122, 122, 134, 142, 142, 146, 149, 149, 159, 159, 166, 168, 168, 180, 184, 184, 184, 192, 192, 197, 197, 198, 204, 211, 211, 216, 217, 217, 221, 225, 225, 226, 241, 247, 247, 256, 261, 265, 265, 268, 279, 279, 293, 293, 299, 352, 352, 423, 438, 438, 444, 477, 477], "ζ = 1/2": [43, 45, 49, 51, 66, 70, 74, 77, 79, 82, 84, 87, 89, 91, 96, 102, 106, 107, 119, 122, 132, 135, 138, 144, 144, 150, 152, 155, 161, 164, 168, 170, 179, 180, 183, 188, 189, 195, 196, 198, 199, 204, 205, 211, 213, 216, 219, 220, 222, 227, 231, 241, 246, 248, 257, 260, 265, 267, 267, 272, 288, 289, 294, 298, 352, 353, 423, 435, 440, 444, 477, 478]}, "(0, 0, ζ)": {"ζ = 0": [0, 0, 0, 55, 74, 74, 74, 74, 82, 82, 84, 84, 87, 92, 92, 109, 109, 123, 123, 129, 129, 135, 145, 145, 149, 150, 150, 157, 157, 165, 175, 176, 176, 182, 189, 189, 192, 195, 195, 196, 205, 205, 210, 212, 212, 215, 216, 216, 221, 221, 234, 245, 248, 248, 253, 253, 254, 258, 272, 272, 282, 287, 295, 295, 353, 353, 423, 423, 439, 439, 480, 491], "ζ = 1/4*": [38, 39, 60, 61, 62, 63, 65, 72, 82, 84, 86, 88, 93, 96, 100, 104, 105, 120, 125, 128, 128, 130, 144, 145, 147, 147, 154, 156, 163, 164, 169, 174, 177, 180, 187, 189, 191, 191, 193, 193, 199, 202, 203, 208, 215, 215, 217, 222, 222, 230, 232, 239, 249, 251, 251, 255, 257, 258, 269, 281, 281, 282, 289, 291, 355, 356, 424, 426, 436, 436, 485, 492], "ζ = 1/2": [52, 52, 55, 55, 72, 72, 75, 75, 75, 75, 94, 94, 98, 98, 100, 100, 116, 116, 124, 124, 126, 126, 141, 141, 144, 144, 152, 152, 166, 166, 170, 170, 179, 179, 187, 187, 187, 187, 193, 193, 199, 199, 201, 201, 220, 220, 222, 222, 230, 230, 230, 230, 248, 248, 257, 257, 257, 257, 278, 278, 278, 278, 286, 286, 358, 358, 430, 430, 431, 431, 492, 492]}}, "density_of_states": {"bin_width_cm-1": 25, "percent_of_modes": [0, 2, 8, 10, 7, 8, 9, 13, 11, 7, 8, 7, 0, 0, 3, 0, 1, 5, 0, 3]}, "mean_frequency_cm-1": 198, "mean_frequency_by_element_cm-1": {"La": 104, "Mn": 142, "Al": 338, "S": 226}, "debye_temperature_of_the_mean_frequency_K": 379, "widest_gap_cm-1": 65, "branch_groups": [{"branches": 64, "range_cm-1": [0, 299], "kinetic_energy_percent": {"S": 59, "La": 28}}, {"branches": 2, "range_cm-1": [352, 358], "kinetic_energy_percent": {"S": 98}}, {"branches": 4, "range_cm-1": [423, 444], "kinetic_energy_percent": {"Al": 59, "S": 40}}, {"branches": 2, "range_cm-1": [475, 493], "kinetic_energy_percent": {"Al": 63, "S": 37}}], "zero_point_energy_meV_per_atom": 36.8, "vibrational_free_energy_meV_per_atom": {"50 K": 36, "100 K": 33, "200 K": 16, "298 K": -12, "600 K": -137, "1000 K": -363}, "vibrational_entropy_J_per_K_mol_atoms": {"50 K": 3.1, "100 K": 10.1, "200 K": 22.3, "298 K": 31.0, "600 K": 47.6, "1000 K": 60.2}, "isochoric_heat_capacity_J_per_K_mol_atoms": {"50 K": 6.2, "100 K": 14.1, "200 K": 20.7, "298 K": 22.8, "600 K": 24.4, "1000 K": 24.7}, "isochoric_specific_heat_at_298_K_J_per_g_K": 0.378, "mean_on_site_force_constant_N_per_m": {"La": 111, "Mn": 73, "Al": 215, "S": 109}, "rms_displacement_along_one_axis_at_298_K_Å": {"La": 0.093, "Mn": 0.102, "Al": 0.091, "S": 0.094}, "rms_displacement_along_one_axis_at_0_K_Å": {"La": 0.038, "Mn": 0.05, "Al": 0.051, "S": 0.053}, "rms_displacement_by_axis_at_298_K_Å": {"La": {"c": 0.102, "perpendicular to c": 0.088}, "Mn": {"c": 0.098, "perpendicular to c": 0.103}, "Al": {"c": 0.081, "perpendicular to c": 0.095}, "S": {"c": 0.097, "perpendicular to c": 0.093}}}, "ground_state": {"method": "r²SCAN", "program": "dft", "energy_above_hull_meV_per_atom": 0, "magnetic_order": "antiferromagnetic"}, "notes_on_the_results": {"notes": ["The zone's boundary is listed only where a wave doubles the cell. The softest mode there has 77% of its kinetic energy on La and 20% on S, and moves the atoms mostly perpendicular to c. La moves furthest.", "The forces are those of its calculated antiferromagnetic order at 0 K.", "The remaining notes are on the crystal's structure and ground state.", "Without a U, the gap in r²SCAN of a compound with moments on an open d shell can be several times too narrow."]}, "run_times": {"this_property": ["r²SCAN single point, 109 runs (spin-polarised): from 67 s (24 atoms, 72 k-points) to 7.7 min (48 atoms, 36 k-points) on 16 vCPUs, summing to 4.1 h.", "PBEsol+U single point (24 atoms, 36 k-points, spin-polarised): 33 s on 4 vCPUs (AMD EPYC).", "PBEsol+U single point (24 atoms, 112 k-points, spin-polarised): 28 s on 16 vCPUs (AMD EPYC).", "PBEsol+U relaxation (24 atoms, 36 k-points, spin-polarised, 6 steps): 31 s on 16 vCPUs (AMD EPYC).", "PBEsol+U single point with band energies, 3 runs (24 atoms, 112 k-points, spin-polarised): from 43 s (bands at 33 k-points) to 1.8 min (bands at 31 k-points) on 16 vCPUs, summing to 3.6 min.", "PBEsol+U DFPT permittivity and Born charges with their ground state (24 atoms, 45 k-points, 288-point k-mesh for the field's response in a reduced basis, spin-polarised): 20 min on 32 vCPUs (Intel Xeon).", "phonopy, phonon spectrum and thermal properties from given force constants (24 atoms): 12 s on 4 vCPUs (Intel Xeon).", "phonopy, phonon density of states from given force constants (24 atoms): 5 s on 4 vCPUs (Intel Xeon).", "phonopy, phonon dispersion from given force constants (24 atoms): 2 s on 4 vCPUs (Intel Xeon).", "Together these used 78 vCPU-hours."]}}